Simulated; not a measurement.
{"formula": "CrSi", "space_group": "P2_13", "property": "dilute substitutional solute", "of": {"solute": "Ni"}, "method": {"name": "r²SCAN supercell, relaxed in a fixed cell and corrected for its strain", "program": "dft", "known_error": "In pure non-magnetic metals, plain r²SCAN missed 22 measured heats of solution by 0.13 eV on average and up to 0.5, 32 changes of volume by 0.6 Å³ and up to 3.8, with transition metals' the worst, and 18 bindings with a vacancy by 0.07 eV and up to 0.2, and all three heats at saturation were 0.3 to 0.7 eV too high; no compound was checked; no magnet was checked in this functional."}, "notes": ["One atom of Ni took the place of one of Cr or Si in a ferrimagnetic supercell of 72 atoms that repeats every 10.4 Å, and the atoms were relaxed in the fixed cell. Each of four unlike sites was calculated.", "The remaining notes are on the crystal's structure and ground state.", "r²SCAN puts the magnetic metals Cr, Fe and Co too low in energy beside many of their compounds, so one that has been made can seem unstable, most of all where that element is among its competing phases.", "r²SCAN can give a metal moments that are too large, or that the real one lacks, and can choose the wrong order."], "caution": "The crystal's structure or ground state is in some doubt; see the notes after the results.", "structure": {"cell": {"a": 4.621}, "sites": [["Cr", "4a", 0.1114, 0.1114, 0.1114], ["Si", "4a", 0.4039, 0.4039, 0.4039]], "relaxed_in": "r²SCAN", "starting_structure": "a measured one from the Crystallography Open Database"}, "values": {"replaces": "Cr", "heat_of_solution_from_its_element_eV": -0.51, "chemical_potential_of_the_replaced_atom_for_that_heat_from_its_element_eV": -0.15, "heat_of_solution_at_saturation_eV": 0.29, "change_of_volume_Å3_per_solute_atom": -2.9, "solute_moment_μB": -0.2}, "ground_state": {"method": "r²SCAN", "program": "dft", "energy_above_hull_meV_per_atom": 70, "magnetic_order": "ferrimagnetic", "kind_of_order_is_decided_in_this_method": false}, "notes_on_the_results": {"notes": ["Its heat of solution on Cr is −0.51 eV, counted from ferromagnetic fcc Ni (space group Fm-3m), so dissolving it gives off heat. By these energies the host lies above a mixture of other phases, and so can't grow in equilibrium. The conditions that those would set stand in for its growth, with a chemical potential, counted from the element at 0 K, of −0.15 eV for Cr. The heat would be −0.33 eV on Cr, 0.92 eV on Si and 0.98 eV on Si. At saturation the heat on Cr is 0.29 eV, with chemical potentials, counted from the elements at 0 K, of −0.80 eV for Ni and −0.15 eV for Cr, in equilibrium with solid Cr₅Si₃ (structure by analogy), solid CrSi₂ from the Materials Project and solid CrNiSi from the Materials Project. That heat depends on how stable solid Cr₅Si₃ really is, for which only a predicted structure was used. The higher the heat at saturation, the less dissolves. The host lies 70 meV per atom above its competing phases of other formulas, and is taken as level with them for the chemical potentials, which is a convention: setting them by the host and some of those phases could move a heat by many times that much.", "With the Ni on Cr, relaxing moves the nearest atoms: 7 Si by 0.04 Å inwards on average; 6 Cr by 0.03 Å outwards. The Ni ends 0.02 Å off the site, and as nearest neighbours has 7 Si at 2.35 to 2.58 Å and 6 Cr at 2.83 to 2.86 Å. By the cell's stress and the host's bulk modulus, each atom of Ni would shrink the crystal by 2.9 Å³, or 24% of a mean atom's volume. The Ni has a moment of 0.17 μB, against the host's. It changes the crystal's net moment by +1.21 μB.", "On Cr the Ni would change the volume by −3.8 Å³, has next to no moment, and has 7 Si at 2.30 to 2.58 Å. On Si it would change the volume by +1.2 Å³, has a moment of 0.17 μB along the host's, and has 7 Cr at 2.38 to 2.61 Å and 4 Si at 2.63 to 2.74 Å. On Si it would change the volume by −0.5 Å³, has next to no moment, and has 7 Cr at 2.40 to 2.55 Å and 6 Si at 2.79 Å.", "No site between the atoms was calculated. Each cell was relaxed again after the Ni had been pushed 0.3 Å off its place, so that no symmetry could hold it. That gained no more than 0.02 eV. A lower form may still have been missed. Zero-point motion and the entropy of vibrations are left out.", "The remaining notes are on the crystal's structure and ground state.", "The magnetic order is undecided, since the lowest states are too close to rank with confidence.", "In its magnetic order, a distortion strains the crystal by up to 0.7% and shifts atoms by up to 0.05 Å, which is averaged out in the structure that is given."]}, "run_times": {"this_property": ["Choice of a supercell: 2 s on 16 vCPUs (AMD EPYC).", "r²SCAN single point (8 atoms, 1,458 k-points, spin-polarised): 24 s on 16 vCPUs (Intel Xeon).", "r²SCAN single point, 14 runs (spin-polarised): from 19 s (8 atoms, 1,458 k-points) to 9.2 min (72 atoms, 162 k-points) on 16 vCPUs (AMD EPYC), summing to 39 min.", "r²SCAN relaxation in a fixed cell, 12 runs (72 atoms, 3×3×3 k-mesh, spin-polarised): from 77 s (5 steps) to 4.8 min (7 steps) on 16 vCPUs (AMD EPYC), summing to 37 min.", "Together these used 20 vCPU-hours.", "Its runs, timed or not, include those on the perfect crystal, but not any shared ones behind its elements' energies and its competing phases."]}}